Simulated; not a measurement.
{"step": "Mo((CH3)3CN)2(N(CH3)2)2* → Mo((CH3)3CN)2(N(CH3)2)* + N(CH3)2*", "covered_by": "(CH3)3CN*, 3 in the cell, or 1.8 a nm²", "face": "Mo(321)", "about": "Part of a network of reactions for the thermal atomic layer deposition of Mo on itself. The slab was cut from the crystal at rev-vdW-DF2's lattice (a = 3.149 Å), and is 8.2 Å thick, with its lowest 45% of atoms held. It has narrow (110) terraces, between close-packed steps. In rev-vdW-DF2's tests of this slab with Cl, CO and an adatom, a finer k-mesh than the energies' moved an energy of adsorption by up to 0.02 eV (0.9%), a wider cell (where the site was the same) by 0.010 eV (0.5%), and more held layers by 0.007 eV (0.4%), where the percentages are of those energies' mean size.", "method": "Plane-wave PAW DFT in our DFT code. rev-vdW-DF2 made the structures and vibrations, from starts that learned potentials proposed, and r²SCAN+rVV10, optB88-vdW and RPBE are single points on those structures. optB88-vdW is close kin to rev-vdW-DF2, so their agreement shows little. RPBE has no dispersion, so it binds large fragments too weakly, to the slab and to each other. A star marks what is adsorbed. Energies are electronic, with no zero-point energy unless they say so. PET-MAD ran with D3 dispersion. The slab is Mo99, with its lowest 45 atoms held, in a cell of 1.67 nm² by 27.5 Å, with a dipole correction. Its k-mesh is 2×2 shifted for structures and 2×2 shifted for energies, which are extrapolated from a Gaussian smearing of 0.2 eV. Each energy had a search for lower electronic states. rev-vdW-DF2's also tested for a magnet, and the other methods have spin only where it found one. In a bond or a structure the slab's atoms are marked (s) and the layer's (l), and z is from the slab's highest atom under the layer alone. Atoms count as bonded within 1.22 times the sum of their covalent radii plus 0.1 Å, and hollows of different stacking aren't told apart. Wavenumbers are with the slab held still, so by the reduced mass the stretch of a bond to one of its atoms is too low, by up to about half where that atom is much the lighter. The layer is held still too, so the stretch of a heavy atom's bond to one of its light atoms can be several times too low. The layer's copies are spectators, and whatever the equation names is added to them. Every structure has that same count, which stay whole on the slab but are arranged anew, and its energy is taken against the layer alone, as its own search arranged it, which needn't be the lowest way. What is added can squeeze the spectators into the rest of a small cell, which can cost more than on a wide face at this coverage. Only a metal atom that is added, bare or in a complex, may bond to spectators, and not if one of its ligands is their like. Any other bond to one counts as another species, and so as another step. Whether such a layer would form, or last at a process's temperature, isn't tested here. Each reactant and product is at its lowest found, in a cell of its own with the whole layer. But Mo((CH3)3CN)2(N(CH3)2)2* was sought by landing the free molecule, so a lower form may lie behind a barrier. A path may pass through such a form, and the values still count from the given one.", "the_layer_alone_in_rev-vdW-DF2": {"copies_by_their_bonds": {"N to 3 Mo": 3}}, "search": "The learned potential PET-MAD began 18 scans and 40 guesses with the bonds half made, tried tops in 96 further arrangements of the spectators, and refined the lowest. DFT tried 3 of its lowest paths, and a lower one may exist. Moves between sites, of the spectators too, are taken to be faster than the step.", "known_errors": ["Against 15 barriers of small molecules on Ru, Rh, Ir and NiAl, derived from measurements (three are those of functionals that match molecular beams, one of them RPBE), the mean absolute error was 0.41 eV (46% of the mean size) in rev-vdW-DF2, 0.50 (55%) in r²SCAN+rVV10, 0.35 (39%) in optB88-vdW and 0.16 (18%) in RPBE. On average rev-vdW-DF2 put the 7 from the gas 0.56 eV (77%) too low, the 5 splittings on the surface 0.29 eV (31%) too low and the 3 recombinations 0.28 eV (22%) too high. In rev-vdW-DF2, 29 differences between them of over 0.2 eV (0.87 on average) were 58% off, and 86% had the right sign. So rev-vdW-DF2 missed our pass mark (0.2 eV and 25%, with differences under 50% off and 85% right in sign). RPBE met it. Trends between faces are barely tested. No measured case had a halogen, a precursor or a large ligand, or was on Mo or a silicide.", "In all 26 whole reactions that were checked against tabulated enthalpies (of metal halides, carbonyls and RuO₄), all four methods put the way from the gaseous precursor to the film too far uphill, by a mean 1.6 to 1.9 eV a molecule (47% to 57% of the mean size). Their spread doesn't show this error, and how it's shared among the steps is unknown.", "That check is of clean faces. Among spectators only two values were checked, water's binding among O on Ru and CO's barrier to burning among O on Rh (with 0.44 of a layer, against the measured 0.5), and the mean absolute error was 0.18 eV (20% of the mean size) in rev-vdW-DF2, 0.33 (37%) in r²SCAN+rVV10, 0.18 (21%) in optB88-vdW and 0.27 (30%) in RPBE. These are too few for a pass.", "A lower arrangement may exist. A fragment that is no step's reactant has seldom had such a start.", "Of 161 random states and tops on covered faces, a search twice as long from another seed found one lower by over 0.1 eV for 29 (18%), by 1.12 eV at most, and only a higher one for 25. It found one for 1 of the 2 that had none.", "In 14 random cases with no spin in the narrower cells, VASP's r²SCAN+rVV10 gave the saddles' heights over their two ends within 0.008 eV of this program's on average (1.0% of their mean size), and 0.04 eV at worst."], "outcome": "The top is a saddle that was converged on DFT's forces, with a negative curvature along its mode. DFT relaxations from its two sides gave the structures before and after it. Those could stop at 0.05 eV/Å, so either may be a shelf and no true minimum.", "top_above_the_reactants_eV": {"covered": {"rev-vdW-DF2": 0.41, "r²SCAN+rVV10": 0.18, "optB88-vdW": 0.54, "RPBE": 1.81, "range": "1.63 eV, 222% of their mean size (0.36 eV without RPBE)"}}, "top_above_the_free_molecule_eV": {"covered": {"rev-vdW-DF2": -3.24, "r²SCAN+rVV10": -4.03, "optB88-vdW": -3.39, "RPBE": 2.16, "range": "6.19 eV, 193% of their mean size (0.79 eV without RPBE)", "signs": "differ, but only by RPBE's"}}, "entrance": "PET-MAD pressed the molecule through the layer onto the slab and lifted it off in several ways, and DFT relaxed only the highest point of the lowest one or two, with the height of its centre held and springs that keep its bonds from stretching far, which can raise it. A point whose layer then moved by over 0.8 Å is passed over, so the easiest way in may be lower. It lay 5.7 Å from the slab, and at -0.24 eV against the free molecule in rev-vdW-DF2. So no clear barrier over the gas was seen, but the potential may hide one further in. The layer moved by up to 0.3 Å in that relaxation, so a point further in may lie higher.", "rates": {"about": "By transition-state theory, at kT/h over the highest in free energy of the top and the two sides, with no tunnelling, diffusion or count of equivalent paths. Where two fragments meet, a constant is per site, and is to be multiplied by both coverages. The adsorbate's atoms vibrate harmonically on a rigid slab, with imaginary modes and those under 50 cm⁻¹ raised to that, which understates the entropy of what is loosely bound. They leave out the layer's own vibrations and the entropy of its arrangements. The products apart have no energy here, so no rise to them is counted.", "°C": [200, 300, 400], "forward": {"rev-vdW-DF2_zero_point_change_to_the_top_eV": -0.13, "rev-vdW-DF2_prefactor_over_the_top_at_300_°C_per_s": "4.7e+11", "log10_rate_constant_per_s": {"rev-vdW-DF2": [8.7, 9.2, 9.6], "r²SCAN+rVV10": [11.1, 11.2, 11.3], "optB88-vdW": [7.3, 8.1, 8.6], "RPBE": [-6.2, -3.1, -0.9], "range": [17.3, 14.3, 12.2], "range_without_RPBE": [3.8, 3.1, 2.7]}}, "from_the_gas": {"about": "Of an ideal gas that is trapped at every collision, and then either leaves or takes this step, on 15 sites a nm². It assumes a free way to where the path begins, which may be a ready hole in the layer, so the real chance may be orders of magnitude lower.", "collisions_per_site_and_s_at_10_Pa": [4500.0, 4100.0, 3700.0], "log10_chance_per_collision_if_the_way_in_is_free": {"rev-vdW-DF2": [0.0, 0.0, 0.0], "r²SCAN+rVV10": [0.0, 0.0, 0.0], "optB88-vdW": [0.0, 0.0, 0.0], "RPBE": [-34.8, -30.9, -28.2], "range": [34.8, 30.9, 28.2], "range_without_RPBE": [0.0, 0.0, 0.0]}}}, "in_rev-vdW-DF2": {"apart": {"Mo((CH3)3CN)2(N(CH3)2)2*": "Mo to 3 Mo; N to 1 Mo (×3)"}, "along_the_path": {"before": {"eV_against_the_top_on_the_structures_mesh": -0.26, "parting_Mo1–N43_Å": 2.23, "bonded": "Mo to 4 Mo; N to 2 Mo; N to 1 Mo (×2); C to 1 Mo; H to 1 Mo"}, "top": {"eV_against_the_top_on_the_structures_mesh": 0.0, "parting_Mo1–N43_Å": 2.7, "bonded": "Mo to 4 Mo; N to 2 Mo; H to 1 Mo (×3); N to 1 Mo (×2)"}, "after": {"eV_against_the_top_on_the_structures_mesh": -0.21, "parting_Mo1–N43_Å": 3.29, "bonded": "Mo to 4 Mo; N to 2 Mo (×2); H to 1 Mo (×2); N to 1 Mo"}}, "at_the_top": {"bonds_to_the_slab_Å": {"Mo1–Mo(s)": [2.55, 2.75, 2.81, 3.41], "N15–Mo(s)": [2.14, 2.22], "H19–Mo(s)": [2.17], "N29–Mo(s)": [2.02], "H41–Mo(s)": [2.09], "N43–Mo(s)": [2.18], "H47–Mo(s)": [2.08]}, "own_bonds_Å": {"C2–C6": 1.53, "C6–C7": 1.52, "C6–C11": 1.53, "Mo1–N15": 2.02, "C6–N15": 1.49, "C16–C20": 1.53, "C20–C21": 1.53, "C20–C25": 1.54, "Mo1–N29": 1.96, "C20–N29": 1.47, "Mo1–N34": 2.04, "C30–N34": 1.44, "N34–C35": 1.46, "C39–H41": 1.16, "C39–N43": 1.44, "N43–C44": 1.45}, "bader_charge_e": -1.74, "bader_charges_e": {"Mo1": 1.24, "C2": -0.03, "C6": 0.35, "C7": 0.02, "C11": 0.02, "N15": -1.2, "C16": -0.07, "C20": 0.38, "C21": -0.0, "C25": -0.0, "N29": -1.15, "C30": 0.29, "N34": -1.07, "C35": 0.33, "C39": 0.28, "N43": -1.11, "C44": 0.3}, "work_function_eV": {"the_layer_alone": 3.72, "with_it": 3.13}, "wavenumbers_cm-1": "167i 73 88 100 108 114 119 123 125 140 153 154 170 178 184 200 209 217 218 229 238 252 261 273 277 288 297 307 312 323 330 337 342 366 369 376 394 422 423 432 479 493 499 506 511 516 545 577 608 780 784 883 894 896 902 916 917 928 938 943 961 988 995 1004 1012 1016 1021 1041 1053 1081 1086 1129 1140 1142 1161 1178 1187 1193 1196 1203 1217 1257 1297 1316 1317 1329 1331 1335 1344 1358 1359 1377 1381 1394 1400 1409 1410 1417 1420 1422 1429 1433 1437 1438 1442 1449 1450 1466 1471 1493 1506 2292 2474 2596 2637 2662 2816 2825 2826 2842 2859 2873 2884 2917 2937 2941 2944 2950 2965 2968 2988 2995 2996 2999 3008 3010 3030 3046 3062 3068 3088", "to_the_nearest_spectators_Å": ["H8–H(l) 1.92", "H23–H(l) 1.92", "H17–H(l) 1.99"], "structure_Å": "Mo1 0.00 0.00 1.70; C2 -3.86 1.93 2.54; H3 -3.84 2.72 1.76; H4 -4.39 1.05 2.11; H5 -4.46 2.28 3.40; C6 -2.43 1.57 2.96; C7 -1.71 2.82 3.45; H8 -1.62 3.54 2.63; H9 -0.72 2.57 3.83; H10 -2.29 3.29 4.27; C11 -2.45 0.58 4.13; H12 -1.45 0.48 4.56; H13 -2.81 -0.41 3.82; H14 -3.12 0.95 4.92; N15 -1.76 1.00 1.76; C16 -0.26 -4.16 2.18; H17 -0.59 -4.88 2.94; H18 0.84 -4.07 2.26; H19 -0.60 -4.53 1.16; C20 -0.96 -2.81 2.42; C21 -2.47 -3.07 2.43; H22 -2.77 -3.70 3.29; H23 -3.02 -2.12 2.46; H24 -2.77 -3.61 1.51; C25 -0.49 -2.34 3.81; H26 0.61 -2.26 3.84; H27 -0.80 -3.07 4.58; H28 -0.93 -1.37 4.07; N29 -0.66 -1.82 1.38; C30 1.47 2.57 2.64; H31 1.65 3.19 3.54; H32 2.44 2.62 2.06; H33 0.68 3.12 2.05; N34 1.04 1.24 2.94; C35 1.42 0.84 4.29; H36 1.12 -0.20 4.50; H37 0.94 1.49 5.06; H38 2.51 0.90 4.46; C39 2.51 -1.92 1.66; H40 1.72 -2.60 1.30; H41 3.55 -2.41 1.57; H42 2.42 -1.78 2.76; N43 2.50 -0.68 0.94; C44 3.54 0.14 1.53; H45 3.39 0.25 2.63; H46 4.55 -0.28 1.37; H47 3.50 1.20 1.17; Mo(s) -0.98 -1.37 -0.56; Mo(s) 1.32 0.12 -0.71; Mo(s) -3.00 0.39 0.13; Mo(s) -0.67 1.77 -0.01; Mo(s) 1.12 -5.14 0.00; Mo(s) 3.68 -3.73 -0.03; Mo(s) 3.73 1.53 -0.86; H(l) -1.10 5.10 1.63; H(l) -4.51 -1.12 3.15; H(l) -0.34 -6.85 2.75"}}, "notes": ["On the clean face's lowest proposed path DFT found no saddle, as it only falls towards the products, so there is no top to compare.", "In RPBE the reactant lies above the free molecule at this structure, so barriers and rates from that state mean little there."], "doubts": ["Some of these results are doubtful; see the notes after them."], "notes_on_the_results": {"doubts": ["On PET-MAD 6 of 56 starts of Mo((CH3)3CN)2(N(CH3)2)2* broke up, so it may split where it reaches the slab, as most of those starts put it in a ready hole in the layer. Its state is only the lowest that stayed whole.", "In rev-vdW-DF2 3 of 7 starts of Mo((CH3)3CN)2(N(CH3)2)2* on the clean face didn't stay as they were. The lowest of those became Mo((CH3)3CN)2(N(CH3)2)* + N(CH3)2*, 1.67 eV below the given state, which may be short-lived."]}, "run_times": ["a search for a fragment's layers with the learned potential PET-MAD (225 atoms): 6,111 s on 16 vCPUs (AMD EPYC).", "anneals by molecular dynamics, and relaxations with a learned potential, and not DFT (141 atoms): 109 s on one shared H100.", "relaxations with a learned potential, and not DFT (141 atoms): 2 s on one shared H100.", "rev-vdW-DF2 relaxation of a slab in our DFT code, 4 runs (141 atoms): 287 to 703 s each on 16 vCPUs (AMD EPYC).", "rev-vdW-DF2 single point on a slab in our DFT code, with a search for lower electronic states, 3 runs (141 to 188 atoms): 62 to 959 s each on 16 vCPUs (AMD EPYC).", "a search for a fragment's poses with the learned potential PET-MAD (146 atoms): 4,624 s on 16 vCPUs (Intel Xeon).", "a search for a step's saddles with the learned potential PET-MAD, 2 runs (146 to 188 atoms): 1,384 to 5,407 s each on 16 vCPUs (AMD EPYC, Intel Xeon).", "a search for a fragment's poses among spectators with the learned potential PET-MAD (188 atoms): 2,800 s on 16 vCPUs (AMD EPYC).", "rev-vdW-DF2 search for a saddle and its ends in our DFT code, with the learned potential PET-MAD choosing the steps (188 atoms): 6,386 s on 16 vCPUs (Intel Xeon).", "r²SCAN+rVV10 single point on a slab in our DFT code, with a search for lower electronic states, 2 runs (141 to 188 atoms): 463 to 504 s each on 16 vCPUs (AMD EPYC, Intel Xeon).", "optB88-vdW single point on a slab in our DFT code, with a search for lower electronic states, 2 runs (141 to 188 atoms): 76 to 142 s each on 16 vCPUs (AMD EPYC, Intel Xeon).", "RPBE single point on a slab in our DFT code, with a search for lower electronic states, 2 runs (141 to 188 atoms): 66 to 67 s each on 16 vCPUs (AMD EPYC).", "rev-vdW-DF2 force constants of an adsorbate by finite differences in our DFT code, 8 runs (188 atoms): 1,214 to 5,356 s each on 16 vCPUs (AMD EPYC, Intel Xeon)."]}